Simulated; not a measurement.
{"formula": "C14H14MnN2O5S2", "space_group": "C2/c", "property": "magnetocrystalline anisotropy and orbital moments", "method": {"name": "r²SCAN with spin–orbit coupling, in the projected form, by second variation", "program": "dft", "known_error": "On insulators with first-row d³ or high-spin d⁵ ions in our tests, it missed the measured anisotropy by up to 0.35 meV per magnetic atom. On eight of those in the DFT code, second variation missed by up to 0.13 meV, which was half of that crystal's measured value, and gave the wrong sign for one with a tiny anisotropy. r²SCAN has no unique form for spins that can tilt. On 60 random magnets with small cells, in the DFT code but with older PAW data and coarser k-meshes, the spin–orbit part in its multicollinear form, which we trust less, differed from the projected form's by a median of 21%, and had the other sign for 6. In the projected form, second variation came within 10% of self-consistent runs for 56 of the 58 of those that had both."}, "notes": ["These values belong to the calculated collinear order, which may well not be the real one, and another order would have others.", "The anisotropy is for 0 K, and includes the dipolar energy.", "The remaining notes are on the crystal's structure and ground state.", "Without a U, the gap in r²SCAN+rVV10 of a compound with moments on an open d shell can be several times too narrow.", "r²SCAN+rVV10 can choose the wrong magnetic order, or give one to a crystal that really has none."], "caution": "Some of these results are doubtful; see the notes after them.", "structure": {"cell": {"a": 15.68, "b": 6.307, "c": 15.436, "beta": 93.2}, "sites": [["N", "8f", 0.1342, 0.0135, 0.3078], ["H", "8f", 0.0159, 0.4724, 0.2039], ["H", "8f", 0.0323, 0.2094, 0.4733], ["H", "8f", 0.1365, 0.1146, 0.4982], ["H", "8f", 0.1277, 0.305, 0.837], ["H", "8f", 0.1547, 0.3298, 0.2838], ["H", "8f", 0.2086, 0.1482, 0.6321], ["H", "8f", 0.2341, 0.1844, 0.077], ["Mn", "4e", 0, 0.0274, 0.25], ["C", "8f", 0.0557, 0.1322, 0.6066], ["C", "8f", 0.0862, 0.2162, 0.5216], ["C", "8f", 0.1666, 0.8365, 0.3452], ["C", "8f", 0.1813, 0.1902, 0.3162], ["C", "8f", 0.2098, 0.4808, 0.5935], ["C", "8f", 0.2433, 0.1686, 0.8936], ["C", "8f", 0.2417, 0.2986, 0.6358], ["O", "4e", 0, 0.3764, 0.25], ["O", "8f", 0.0277, 0.257, 0.662], ["O", "8f", 0.0582, 0.0654, 0.1181], ["S", "8f", 0.1184, 0.4888, 0.5244]], "relaxed_in": "r²SCAN+rVV10", "starting_structure": "a measured one from the Crystallography Open Database"}, "values": {"anisotropy_constant_MJ_per_m3": 0.002, "anisotropy_energy_meV_per_magnetic_atom": 0.0048, "easy_axis": "[1 0 0.09]", "hard_axis": "[−0.04 0 1]", "direction_is_clear_of_the_known_error": false, "spin_magnetisation_T": 0.15}, "ground_state": {"method": "r²SCAN+rVV10", "program": "dft", "energy_above_hull_meV_per_atom": 196, "magnetic_order": "ferromagnetic", "kind_of_order_is_decided_in_this_method": false}, "notes_on_the_results": {"notes": ["Spin–orbit coupling is added to the collinear state by second variation. In r²SCAN the spin moments within atomic spheres are Mn 4.27 μB. Without spin–orbit coupling, and on a rough k-mesh, the gap is about 1.7 eV.", "The easiest direction comes out as [1 0 0.09]. Spins along b cost 0.0048 meV per magnetic atom more, and along [−0.04 0 1], the hardest, 0.0209. The barrier between the first two is K = 0.0020 MJ/m³. K is less than semilocal functionals usually miss by in an insulator, so which direction is easier isn't settled.", "In meV per magnetic atom, the energy along b less that along [1 0 0.09] is made of +0.0152 from spin–orbit coupling in second variation and −0.0104 from the dipolar fields between the atoms (without a sample's shape). Half the change in each element's spin–orbit energy is N +0.0024, H +0.0000, Mn +0.0142, C +0.0005, O −0.0011, S −0.0007. That splits what two elements cause together equally between them, and would add up to the first part if second order were exact.", "Orbital moments projected on orthogonalised (Löwdin) atomic orbitals are all under 0.002 μB.", "The anisotropy field 2|K|/M would be 0.0330 T and the hardness 0.33, but no field, magnetic hardness or energy product is given as a value, since K's sign isn't settled.", "The dipolar part is summed over the spin density of the run without spin–orbit coupling. It leaves out each atom's field on itself, taking an atom to be all the points that lie nearest to it. With touching spheres as the atoms, it would be −0.0106 meV per magnetic atom, in place of −0.0104.", "In its projected form, r²SCAN sees the spin density only along the direction that is being tested, so a tilt of the spins away from that direction has no exchange field.", "The finest k-mesh has 120 points, with a smearing of 0.05 eV. The directions are compared by their free energies at that smearing. The PAW data and the cutoff, of 594 eV, are the defaults of the DFT code.", "The remaining notes are on the crystal's structure and ground state.", "The magnetic order is undecided, since the lowest states are too close to rank with confidence.", "The gap depends on the order: in r²SCAN+rVV10 and on the same k-points, another state, with opposed spins and no net moment, has a gap that is 0.06 eV wider."]}, "run_times": {"this_property": ["r²SCAN single point (76 atoms, 15 k-points, spin-polarised): 68 s on 8 vCPUs (Intel Xeon).", "NumPy and SciPy, dipolar sum over the spin density: 2.9 min on 8 vCPUs (Intel Xeon).", "r²SCAN single point with force-theorem magnetic anisotropy, continued from the converged state, 2 runs (76 atoms, 15 k-points, spin-polarised): 2.1 min and 9.2 min (120-point k-mesh for the non-self-consistent bands) on 8 vCPUs (Intel Xeon).", "Together these used 2.0 vCPU-hours."]}}